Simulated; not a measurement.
{"formula": "Ti6Sn2O", "space_group": "I4/mmm", "property": "orbital make-up of the electronic states", "method": {"name": "r²SCAN, with Löwdin's projections of the states", "program": "our DFT code", "known_error": "In our tests on 61 crystals, our DFT code and VASP agreed within 0.05 eV on a centre and 1 point on a share nine times in ten, but another choice of orbitals often changes a share by 10 to 60% of itself, and typically moves a centre by 0.1 eV, or by 0.3 for an early metal's d and 0.7 for a metal's p."}, "notes": ["Our DFT code projects the states on free atoms' orbitals, made orthogonal by Löwdin's method, and our own script averages over energy, so counts and shares are approximate.", "A shell's centre is the mean energy of the middle 80% of its filled states, over all its element's atoms, and its marks are the means around their 10% and 90% points. Its count includes its share of the bonds, so a formally empty shell has one too.", "What a shell has below the lowest energy that is counted, as in the 2s bands of N, O and F, is left out, so its count can be short.", "Energies are from the Fermi level, and states are counted down to −12 eV, or −17 for Sn 5s. A shell may have gaps between its marks, so its centre is a mean and needn't be a level. Weight in a distant band can pull a mark far out, and the centre too.", "Densities of states are of both spins, and are converged to about 5%, except beside narrow peaks and in dips. Those at the Fermi level are averaged over about 0.1 eV, so beside a steep edge they take in its tail.", "The rest of the states lies in shells that aren't named, such as most elements' outer s, or in no orbital, as between the atoms. Most metals' empty p shells aren't projected on, so their neighbours' counts and shares take in part of that weight.", "These states are calculated without spin–orbit coupling, which would split Sn 5p.", "The remaining notes are on the crystal's structure and ground state.", "r²SCAN can give a metal moments that are too large, or that the real one lacks, and can choose the wrong order."], "structure": {"cell": {"a": 5.788, "c": 8.705}, "sites": [["Ti", "4e", 0, 0, 0.2465], ["Ti", "8h", 0.2619, 0.2619, 0], ["Sn", "4d", 0, 0.5, 0.25], ["O", "2a", 0, 0, 0]], "relaxed_in": "r²SCAN", "starting_structure": "a calculated one from the Alexandria database"}, "values": {"filled_shells": {"Ti 3d": {"electrons_per_atom": 2.9, "centre_eV": -1.52, "lower_mark_eV": -5.0, "upper_mark_eV": -0.3}, "Sn 5s": {"electrons_per_atom": 1.4, "centre_eV": -8.57, "lower_mark_eV": -9.5, "upper_mark_eV": -6.2}, "Sn 5p": {"electrons_per_atom": 3.3, "centre_eV": -3.34, "lower_mark_eV": -5.0, "upper_mark_eV": -1.9}, "O 2p": {"electrons_per_atom": 5.0, "centre_eV": -7.22, "lower_mark_eV": -7.6, "upper_mark_eV": -5.5}}, "states_at_the_fermi_level_per_eV_per_atom": 0.7, "mean_states_per_eV_per_atom_in_ranges_from_the_fermi_level": {"−1.5 to 0 eV": 0.85, "−0.3 to 0 eV": 0.69, "0 to 0.3 eV": 0.72, "0 to 1.5 eV": 0.88}, "shares_at_the_fermi_level_percent": {"Ti 3d": 87, "Sn 5p": 6, "O 2p": 1, "the rest": 5}, "states_at_the_fermi_level_per_eV_per_atom_of_its_element": {"Ti 3d": 0.92, "Sn 5s": 0.01, "Sn 5p": 0.2, "O 2p": 0.088}}, "ground_state": {"method": "r²SCAN", "program": "our DFT code", "energy_above_hull_meV_per_atom": 63, "magnetic_order": "antiferromagnetic"}, "notes_on_the_results": {"notes": ["Within 1.5 eV of the Fermi level the density of states, per eV and atom and averaged over about 0.1 eV, is highest (1.46) at +0.70 eV. It stays above half of that from +0.12 to +1.13 eV. Within 1.5 eV of the Fermi level it is lowest (0.29) at the lower end of that range.", "The remaining notes are on the crystal's structure and ground state.", "The crystal's relaxation began in space group Fm-3m with 9 atoms in the primitive cell, and didn't keep that symmetry.", "The crystal lies 63 meV per atom above another structure of this formula, one built by analogy with a form of Ti₆Pb₂O, in space group P-3m1."]}, "run_times": {"this_property": ["Our DFT code, r²SCAN single point with density of states (18 atoms, 144 k-points, 1,152-point k-mesh for the density of states, spin-polarised): 93 s on 16 vCPUs (AMD EPYC)."]}}